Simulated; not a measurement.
{"formula": "LaIO5", "space_group": "C2/c", "property": "spin–orbit splittings at the band edges", "method": {"name": "r²SCAN with spin–orbit coupling", "program": "dft", "known_error": "In our tests on 11 semiconductors with no atom heavier than tellurium, r²SCAN's split-off energies were typically 5% under the measured ones (in Carrier and Wei, arXiv:cond-mat/0403409), while its gaps are usually too narrow, and its spin splittings have had only one test against measurement (Sakano et al., arXiv:1205.3005)."}, "notes": ["The bands, and so the gap, were made self-consistent with spin–orbit coupling, with no atom moved.", "The crystal has an inversion, which with time reversal keeps every level twofold, so no band's spins are split.", "Coordinates of k are in the reciprocal axes of the conventional cell.", "The remaining notes are on the crystal's structure and ground state.", "The gap in r²SCAN is typically 20 to 30% too narrow, by our tests."], "values": {"r²SCAN_gap_without_the_coupling_eV": 1.9, "r²SCAN_gap_with_the_coupling_eV": 1.91, "valence_top_at": "Γ", "conduction_bottom_at": "zone-boundary point k = (1, 0, 0)", "valence_spin_splitting_meV": 0, "valence_spin_splitting_coefficient_α_eV_Å": 0, "conduction_spin_splitting_meV": 0, "conduction_spin_splitting_coefficient_α_eV_Å": 0}, "structure": {"cell": {"a": 9.156, "b": 6.68, "c": 7.737, "beta": 115.15}, "sites": [["La", "4e", 0, 0.4611, 0.25], ["I", "4a", 0, 0, 0], ["O", "4e", 0, 0.0741, 0.25], ["O", "8f", 0.0092, 0.2766, 0.9715], ["O", "8f", 0.2185, 0.013, 0.6119]], "relaxed_in": "r²SCAN", "starting_structure": "a calculated one from the Open Quantum Materials Database"}, "ground_state": {"method": "r²SCAN", "program": "dft", "energy_above_hull_meV_per_atom": 61, "magnetic_order": "none"}, "notes_on_the_results": {"notes": ["Without the coupling, neither edge is a threefold level that lies clear of the other bands, so no split-off energy is given."]}, "run_times": {"this_property": ["r²SCAN+SOC single point with band energies (14 atoms, 48 k-points, with a search for the band edges over many further k-points): 13 s on 16 vCPUs (Intel Xeon)."]}}